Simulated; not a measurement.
{"formula": "K3PO4", "space_group": "Pnma", "property": "refractive index and optical absorption", "method": {"name": "r²SCAN by independent particles, moved to HSE06's gap, without excitons, local fields, phonons or spin–orbit coupling", "program": "dft", "known_error": "In our tests on 54 crystals with direct gaps over 1.2 eV, it missed the refractive index measured below the gap by 3% on average, while Abbe numbers were about a quarter too high, and absorption near the edge was often only half the measured."}, "notes": ["The remaining notes are on the crystal's structure and ground state.", "The gap in r²SCAN is typically 20 to 30% too narrow, by our tests."], "structure": {"cell": {"a": 11.17, "b": 8.066, "c": 5.95}, "sites": [["K", "4c", 0.0686, 0.25, 0.1349], ["K", "8d", 0.1438, 0.0079, 0.6955], ["P", "4c", 0.385, 0.25, 0.7837], ["O", "4c", 0.2675, 0.25, 0.9227], ["O", "4c", 0.4922, 0.25, 0.9506], ["O", "8d", 0.1096, 0.5922, 0.1359]], "relaxed_in": "r²SCAN", "starting_structure": "a calculated one from the Materials Project"}, "values": {"refractive_index_at_long_wavelengths": 1.54, "electronic_permittivity": 2.36, "refractive_index_at_589_nm": 1.55, "refractive_index_at_589_nm_by_polarisation": {"along a": 1.55, "along b": 1.54, "along c": 1.55}, "birefringence_at_long_wavelengths": 0.006, "birefringence_at_589_nm": 0.006, "abbe_number": 72, "onset_of_direct_absorption_at_1_per_μm_eV": 6.78, "onset_above_band_gap_eV": 0.96, "onset_of_direct_absorption_at_10_per_μm_eV": 7.41, "direct_absorption_at_589_nm_per_μm": 0, "efficiency_of_an_ideal_solar_cell_0.5_μm_thick_by_direct_absorption_percent": 0.0}, "measured": ["Measured: refractive index 1.5."], "ground_state": {"method": "r²SCAN", "program": "dft", "energy_above_hull_meV_per_atom": 0, "magnetic_order": "none"}, "notes_on_the_results": {"notes": ["Every transition is moved up by 1.06 eV, which makes the least direct gap 5.82 eV, as in HSE06. That is also its band gap.", "The transition across r²SCAN's least direct gap, at Γ, is forbidden or nearly so: its Kane energy 2|p|²/m is under 0.01 eV. The first transition at that point whose mean Kane energy is 1 eV or more lies 1.45 eV higher.", "Direct absorption that is under 1 per μm, but can still matter in a thick piece, begins at the least direct gap of 5.82 eV.", "Some polarisation reaches 1 per μm at 6.70 eV, and at 6.87 eV all of them do, a spread of 0.17 eV. By axis, it is first reached at 6.87 eV along a, 6.70 eV along b and 6.80 eV along c.", "Up to 13 eV, the mean ε₂, smoothed, has peaks of 1.8 at 9.6 eV and 2.7 at 10.4 eV.", "The onsets share the error of HSE06's gap. In our tests on crystals other than halides to which it gave 4 to 6 eV, HSE06 missed 14 measured band gaps by 0.4 eV on average, nearly always too narrow, and 28 edges of absorption by as much, either way."]}, "run_times": {"this_property": ["HSE06 single point with band energies (32 atoms, 18 k-points, bands at 6 k-points): 50 s on 16 vCPUs (AMD EPYC).", "r²SCAN single point with independent-particle optics, 2 runs (32 atoms, 36 k-points): 49 s (1 k-point for the optics, 66 empty bands) and 16 min (108 empty bands) on 4 vCPUs (AMD EPYC).", "Together these used 81 vCPU-minutes."]}}